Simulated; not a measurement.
{"formula": "Sc2Pd2Ga3Al", "space_group": "Cm", "property": "orbital make-up of the electronic states", "method": {"name": "r²SCAN, with Löwdin's projections of the states", "program": "our DFT code", "known_error": "In our tests on 61 crystals, our DFT code and VASP agreed within 0.05 eV on a centre and 1 point on a share nine times in ten, but another choice of orbitals often changes a share by 10 to 60% of itself, and typically moves a centre by 0.1 eV, or by 0.3 for an early metal's d and 0.7 for a metal's p."}, "notes": ["Our DFT code projects the states on free atoms' orbitals, made orthogonal by Löwdin's method, and our own script averages over energy, so counts and shares are approximate.", "A shell's centre is the mean energy of the middle 80% of its filled states, over all its element's atoms, and its marks are the means around their 10% and 90% points. Its count includes its share of the bonds, so a formally empty shell has one too.", "Energies are from the Fermi level, and states are counted down to −12 eV, or −17 for Sc 3d, Ga 4s, Ga 4p and Al 3p. A shell may have gaps between its marks, so its centre is a mean and needn't be a level. Weight in a distant band can pull a mark far out, and the centre too.", "Densities of states are of both spins, and are converged to about 5%, except beside narrow peaks and in dips. Those at the Fermi level are averaged over about 0.1 eV, so beside a steep edge they take in its tail.", "The rest of the states lies in shells that aren't named, such as most elements' outer s, or in no orbital, as between the atoms. Most metals' empty p shells aren't projected on, so their neighbours' counts and shares take in part of that weight.", "The d shell of Sc is wide enough to take in part of the neighbours' states, so its weight in the filled states and at the Fermi level can be too high."], "structure": {"cell": {"a": 9.777, "b": 4.234, "c": 6.521, "beta": 90.33}, "sites": [["Sc", "2a", 0, 0, 0], ["Sc", "2a", 0.1626, 0, 0.5065], ["Pd", "2a", 0.2834, 0, 0.0002], ["Pd", "2a", 0.8762, 0, 0.5025], ["Ga", "2a", 0.453, 0, 0.7003], ["Ga", "2a", 0.4534, 0, 0.2993], ["Ga", "2a", 0.7085, 0, 0.7992], ["Al", "2a", 0.7165, 0, 0.1985]], "relaxed_in": "r²SCAN", "starting_structure": "a calculated one from the Open Quantum Materials Database"}, "values": {"filled_shells": {"Sc 3d": {"electrons_per_atom": 1.8, "centre_eV": -1.9, "lower_mark_eV": -5.8, "upper_mark_eV": -0.2}, "Pd 4d": {"electrons_per_atom": 9.2, "centre_eV": -3.85, "lower_mark_eV": -5.2, "upper_mark_eV": -2.4}, "Ga 4s": {"electrons_per_atom": 1.1, "centre_eV": -6.85, "lower_mark_eV": -9.2, "upper_mark_eV": -2.1}, "Ga 4p": {"electrons_per_atom": 2.4, "centre_eV": -3.08, "lower_mark_eV": -7.1, "upper_mark_eV": -0.6}, "Al 3p": {"electrons_per_atom": 2.3, "centre_eV": -3.15, "lower_mark_eV": -7.4, "upper_mark_eV": -0.6}}, "states_at_the_fermi_level_per_eV_per_atom": 0.4, "mean_states_per_eV_per_atom_in_ranges_from_the_fermi_level": {"−1.5 to 0 eV": 0.54, "−0.3 to 0 eV": 0.48, "0 to 0.3 eV": 0.33, "0 to 1.5 eV": 0.42}, "shares_at_the_fermi_level_percent": {"Sc 3d": 49, "Ga 4p": 25, "Pd 4d": 9, "Al 3p": 8, "Ga 4s": 2, "the rest": 7}, "states_at_the_fermi_level_per_eV_per_atom_of_its_element": {"Sc 3d": 0.77, "Pd 4d": 0.15, "Ga 4s": 0.024, "Ga 4p": 0.26, "Al 3p": 0.25}}, "ground_state": {"method": "r²SCAN", "program": "our DFT code", "energy_above_hull_meV_per_atom": 44, "magnetic_order": "none"}, "notes_on_the_results": {"notes": ["Within 1.5 eV of the Fermi level the density of states, per eV and atom and averaged over about 0.1 eV, is highest (0.71) at the upper end of that range. Within 1.5 eV of the Fermi level it is lowest (0.18) at +0.55 eV."]}, "run_times": {"this_property": ["Our DFT code, r²SCAN single point with density of states (8 atoms, 486 k-points, 2,890-point k-mesh for the density of states): 70 s on 16 vCPUs (AMD EPYC)."]}}